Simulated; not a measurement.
{"formula": "Sr2CaWO6", "space_group": "Fm-3m", "property": "refractive index and optical absorption", "method": {"name": "r²SCAN by independent particles, moved to HSE06's gap, without excitons, local fields, phonons or spin–orbit coupling", "program": "dft", "known_error": "In our tests on 54 crystals with direct gaps over 1.2 eV, it missed the refractive index measured below the gap by 3% on average, while Abbe numbers were about a quarter too high, and absorption near the edge was often only half the measured."}, "notes": ["If p, d or f levels of W form a band edge, spin–orbit coupling mixes them, which can brighten a weak or forbidden transition, though not one that parity forbids.", "The onsets share the error of HSE06's gap. In our tests on 35 oxides of early transition metals to which it gave over 4 eV, HSE06's gap was always wider than the measured one, mostly an edge of absorption, by 1.0 eV on average.", "The remaining notes are on the crystal's structure and ground state.", "In a wide-gap oxide of Ti, V, Nb, Ta, Mo or W, the gap in r²SCAN is typically 0 to 15% below the measured edge of absorption, by our tests."], "values": {"refractive_index_at_long_wavelengths": 2.0, "electronic_permittivity": 4.02, "refractive_index_at_589_nm": 2.06, "abbe_number": 27, "onset_of_direct_absorption_at_1_per_μm_eV": 4.7, "onset_above_band_gap_eV": 0.42, "onset_of_direct_absorption_at_10_per_μm_eV": 4.87, "direct_absorption_at_589_nm_per_μm": 0, "efficiency_of_an_ideal_solar_cell_0.5_μm_thick_by_direct_absorption_percent": 0.0}, "structure": {"cell": {"a": 8.262}, "sites": [["Sr", "8c", 0.25, 0.25, 0.25], ["Ca", "4a", 0, 0, 0], ["W", "4b", 0.5, 0.5, 0.5], ["O", "24e", 0.2687, 0, 0]], "relaxed_in": "r²SCAN", "starting_structure": "a calculated one from the Materials Project"}, "ground_state": {"method": "r²SCAN", "program": "dft", "energy_above_hull_meV_per_atom": 68, "magnetic_order": "none"}, "notes_on_the_results": {"notes": ["Every transition is moved up by 1.00 eV, which makes the least direct gap 4.34 eV, as in HSE06. The band gap in HSE06 is 4.28 eV, and without phonons nothing is absorbed between the two.", "The transition across r²SCAN's least direct gap, at X, is forbidden or nearly so: its Kane energy 2|p|²/m is under 0.01 eV. The first transition at that point whose mean Kane energy is 1 eV or more lies 0.53 eV higher.", "Direct absorption that is under 1 per μm, but can still matter in a thick piece, begins at the least direct gap of 4.34 eV.", "Up to 11 eV, the mean ε₂, smoothed, has peaks of 8.1 at 5.9 eV and 4.8 at 8.9 eV.", "The remaining notes are on the crystal's structure and ground state.", "The crystal lies 68 meV per atom above another structure of this formula, a measured one (COD 2104688) in space group P2_1/c."]}, "run_times": {"this_property": ["HSE06 single point (10 atoms, 4×4×4 k-mesh): 9 s on 16 vCPUs (AMD EPYC).", "r²SCAN single point with independent-particle optics, 2 runs (10 atoms, 5×5×5 k-mesh): 7 s (1 k-point for the optics, 37 empty bands) and 41 s (51 empty bands) on 4 vCPUs (AMD EPYC).", "Together these used 5.6 vCPU-minutes."]}}